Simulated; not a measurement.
{"formula": "SrPdGa4", "space_group": "Cmcm", "property": "optical response and colour of a metal", "method": {"name": "r²SCAN", "program": "dft", "known_error": "In our tests on 21 metals, its reflectance near 633 nm missed the measured one by 4 percentage points in the median, but by 19 to 28 in copper, TiN and AuAl₂, and in an earlier test by 38 in VN."}, "notes": ["The spectrum is that of independent particles, without local fields or spin–orbit coupling. The free electrons' damping isn't calculated, but taken as 0.1 eV. The transitions between bands are smeared by 0.1 eV, and their lifetimes, which would smooth peaks and dips, are left out.", "A reflectance is a flat surface's at normal incidence, and the colour is that of its mirror reflection in daylight. They and ε are means over polarisations. The film is free-standing and has that mean ε, and the sunlight is AM1.5G. The sphere is far smaller than the wavelength, and a value for a range is a mean over photon energy.", "The lowest plasmon is taken as the first energy at which ε₁ rises through zero with an ε₂ under 2, or under 5 if that zero is sharp. The strongest peak of energy loss can lie far higher. Over 8 eV ε₁ often grazes zero, so the plasmon can be many eV wide, and another zero could have counted. Its energy hasn't been tested against measurement."], "values": {"unscreened_plasma_energy_of_free_electrons_eV": 4.98, "least_unscreened_plasma_energy_over_polarisations_eV": 4.09, "polarisation_of_plasmon_and_onset": "along a", "lowest_plasmon_eV": 13.26, "interband_onset_eV": null, "reflectance_percent": {"450 nm": 67, "550 nm": 71, "633 nm": 72, "650 nm": 72}, "permittivity_at_633_nm": {"ε1": -17, "ε2": 23}, "interband_ε2": {"0.5 eV": 105, "0.75 eV": 66, "1 eV": 43, "1.25 eV": 44, "1.5 eV": 35, "2 eV": 21, "3 eV": 9.5, "5 eV": 5.0}, "plasmonic_quality_−ε1/ε2_at_633_nm": 0.74, "colour_CIELAB": {"L*": 87, "a*": 0, "b*": 4, "C*": 4}, "sunlight_absorbed_by_an_opaque_piece_percent": 28, "daylight_through_a_10_nm_film_percent": 21, "width_of_hyperbolic_range_eV": 0.0, "absorption_of_a_small_sphere_in_water_um2_per_um3": {"400 to 700 nm": 15, "700 to 1350 nm": 3.2}, "mean_interband_ε2_from_800_to_2500_nm": 54}, "structure": {"cell": {"a": 4.343, "b": 16.033, "c": 6.76}, "sites": [["Sr", "4c", 0, 0.3785, 0.25], ["Pd", "4c", 0, 0.7212, 0.25], ["Ga", "4a", 0, 0, 0], ["Ga", "4c", 0, 0.5676, 0.25], ["Ga", "8f", 0, 0.1824, 0.0554]], "relaxed_in": "r²SCAN", "starting_structure": "a calculated one from the Alexandria database"}, "ground_state": {"method": "r²SCAN", "program": "dft", "energy_above_hull_meV_per_atom": 90, "magnetic_order": "none"}, "notes_on_the_results": {"notes": ["The free electrons' plasma energy is 4.98 eV (6.0 along a, 4.1 along b and 4.7 along c). The plasmon is given for light polarised along a, where the crystal conducts best. With the transitions between bands, the lowest plasmon lies at 13.26 eV, where that polarisation's ε₁ rises through zero and ε₂, with the free electrons' part, is 0.50.", "For light polarised along a, the ε₂ of the transitions between bands is already over 1 at 0.3 eV, the lowest energy that is looked at, so no onset is given. A clear window, in which it stays under 1 just above the plasmon, is looked for only where the plasmon lies under 5 eV.", "The absorption of a small sphere of it in water has no strong, clear peak between 0.5 and 5 eV, but rises to 109 μm² per μm³ by 5 eV. The sphere's plasmon needs ε₁ near −3.5 and a small ε₂."]}, "run_times": {"this_property": ["r²SCAN single point with independent-particle optics (12 atoms, 320 k-points, 80-point k-mesh for the optics, 170 bands, k·p interpolation between the k-points): 2.1 min on 4 vCPUs (AMD EPYC)."]}}